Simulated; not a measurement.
{"what": "Modifying a surface, as before an etch: N replaced by O, on bare HfN(100)", "coverage": "6 exchanges in the cell, which is 7.4 per nm², or 3/4 for each (1×1) cell of the unreconstructed face", "series": "The coverage changes, through 1, 2, 4, 6 and 8 in the cell.", "method": "Plane-wave PAW DFT in our DFT code, with a smooth cutoff centred on 570 eV, a shifted 4×4 mesh, a dipole correction, and Gaussian smearing of 0.2 eV, extrapolated to zero. Slabs and gases were relaxed in r²SCAN+rVV10. RPBE and rev-vdW-DF2 are single points on the r²SCAN+rVV10 structures and lattice, and of those only rev-vdW-DF2 has dispersion. The cell keeps the untreated lattice, so a modified layer can be strained. Energies have no zero-point, thermal or spin–orbit terms, and none is a barrier. Each slab's energy had a search for lower electronic states, spin-polarised ones included. Each gas is the lowest of a few shapes, in each functional's own lowest spin, which needn't be the measured ground state.", "starting_surface": "Hf₃₂N₃₂, over 81.5 Å². The slab was cut from the bulk crystal, with 4 atomic layers. The lowest 2 are held at the bulk's places.", "search": "Basin hopping with short anneals, on the learned potentials PET-MAD-XS and PET-MAD-S (1.6), which have no spin, tried 10,151 structures, with the added atoms on the surface, in its bonds and beneath it. The lowest structures on like materials and at a neighbouring coverage (after a further search) were also tried here, first on a learned potential. The structure shown was missed by this coverage's own search, and made for this case from another coverage's or a like surface's lowest. The surface's own atoms could move, but none was added or lost beyond the exchange, which fixes only the net composition. A structure didn't count if a molecule had come off, if two like added atoms had bonded, if one lay among the held atoms, or if it stood over 6 Å above the starting top. DFT calculated 18 of them and relaxed 4, with PET-MAD-S choosing the optimiser's steps. DFT ranked them without spin, apart from the few that had a search for lower states, and then tried 3 of the others again with spin. The lowest in this cell needn't be the real surface's form, nor one that it can reach.", "known_errors": "This surface's values haven't been checked against measurements. On elemental metals, r²SCAN+rVV10 overbound 14 measured adatoms by a mean 12% of their bonds (0.41 eV), and RPBE erred by 5%. Against nine measured enthalpies of reactions among main-group gases, the bare electronic energies were off by a mean 2% (0.16 eV) in r²SCAN+rVV10, 8% in RPBE, 5% in rev-vdW-DF2 and 2% in HSE06. Against four of tungsten's fluorides, which also lack spin–orbit coupling, r²SCAN+rVV10 overbound by a mean 7% (0.9 eV). Removal energies haven't been checked against measurements, and aren't etch rates. They can jump by several eV between coverages, with how well the hole heals. Of about 1,600 whose remaining atoms another calculation also reached, a fifth were over 10% lower with the rest in its lowest known form. RPBE's removal energies can be far below the others'. In one test each on Si, TiN and HfO₂, relaxing the slabs in RPBE at its own volume raised them by 1, 5 and 19% (up to 0.65 eV), which closed under a fifth of that difference. A second search, twice as hard and from another seed, ended over 0.05 eV a cell above or below the first in 3 of 78 plain overlayers, and in 33 of 76 rebuilt layers. Those 33 differed by a median 3% of the mean reaction energy (0.04 eV), and four by over 10%. On the same structures and one k-point, VASP differed from our DFT code by a mean 0.7% in both 173 reaction energies (0.01 eV) and 100 removal energies (0.03 eV). Lower structures can still have been missed. A rebuilt layer's shift of levels depends on the structure that its search ended in, which all the methods share. In 76 such layers a second search moved it by a mean 22% (0.24 eV) in r²SCAN+rVV10, and by up to 2 eV, with a change of sign. It moved 78 plain overlayers' shifts by a mean 4%, and seven of those by 0.05 to 0.5 eV.", "doubts": ["Some of these results are doubtful; see the notes after them."], "lowest_structure_in_r²SCAN+rVV10": "Back bonds broken in the cell, besides those of the atoms that were exchanged: 6. Added atoms that lie beneath a neighbour: 0. Atoms other than H, N, O, S and halogens that lie over 1.2 Å from the starting places that they best match: 4 Hf (up to 2.0 Å).", "reaction_energies_eV (negative is downhill)": [{"reaction": "N(surface) + H₂O(g) + 1/2 H₂(g) → O(surface) + NH₃(g)", "mean_from_the_starting_surface": {"r²SCAN+rVV10": -0.18, "RPBE": -0.34, "rev-vdW-DF2": 0.03}, "methods_on_its_sign": "too near zero to tell", "mean_from_4_to_6_in_the_cell": {"r²SCAN+rVV10": -0.4, "RPBE": -0.83, "rev-vdW-DF2": -0.02}}, {"reaction": "N(surface) + 1/2 O₂(g) → O(surface) + 1/2 N₂(g)", "mean_from_the_starting_surface": {"r²SCAN+rVV10": -1.67, "RPBE": -1.9, "rev-vdW-DF2": -1.55}, "methods_on_its_sign": "they agree"}], "taking_off_an_atom": {"about": "The energy to take one atom of the surface into the gas, alone or with ligands from within 5 Å. PET-MAD-S ranked up to 12 unlike atoms that have enough within that reach, mostly with only their own and the nearest others, and DFT relaxed what the easiest of those left behind. That had no further search, so each value is an upper bound on its reaction's energy in this cell. A lone atom was taken from a modified site. Bonds and moves are net changes, since a like atom can drop into the hole. Only these products were tried.", "from_this_surface": [{"leaves_as": "Hf(g)", "its_unpaired_electrons_in_r²SCAN+rVV10": 2, "energy_eV": {"r²SCAN+rVV10": 9.95, "RPBE": 8.33, "rev-vdW-DF2": 9.42}, "methods_on_the_sign": "they agree", "bonds_cut": {"Hf–N": 2, "Hf–Hf": 1, "Hf–O": 1}, "net_bonds_gained_by_the_rest": {"Hf–Hf": -1}, "atoms_tried": 5, "largest_move_of_the_rest_Å": 0.89, "doubts": ["Some of these results are doubtful; see the notes after them."], "with_the_rest_in_its_lowest_known_form": {"about": "Another calculation reached a lower structure of the remaining atoms, by taking Hf off the surface with N replaced by O (6 in the cell), in another structure of that surface. Getting there from this one may take several hops, which weren't calculated.", "energy_eV": {"r²SCAN+rVV10": 7.28, "RPBE": 6.89, "rev-vdW-DF2": 6.49}, "doubts": ["Some of these results are doubtful; see the notes after them."], "notes_on_the_results": {"doubts": ["It's magnetic in r²SCAN+rVV10 (1.0 μB over all atoms) but hardly or not at all in RPBE, so that may be r²SCAN's known excess of magnetism."]}}, "notes_on_the_results": {"doubts": ["It's magnetic in r²SCAN+rVV10 (1.3 μB over all atoms) but hardly or not at all in RPBE, so that may be r²SCAN's known excess of magnetism."]}}, {"leaves_as": "HfO₂(g)", "its_unpaired_electrons_in_r²SCAN+rVV10": 0, "energy_eV": {"r²SCAN+rVV10": 11.98, "RPBE": 9.36, "rev-vdW-DF2": 10.86}, "methods_on_the_sign": "they agree", "bonds_cut": {"Hf–Hf": 2, "Hf–O": 6}, "its_ligands": "It had 2 of its 2 ligands already.", "atoms_tried": 5, "largest_move_of_the_rest_Å": 0.43, "doubts": ["Some of these results are doubtful; see the notes after them."], "with_the_rest_in_its_lowest_known_form": {"about": "Another calculation reached a lower structure of the remaining atoms, by taking HfO₂ off the surface with N replaced by O (6 in the cell), in another structure of that surface. Getting there from this one may take several hops, which weren't calculated.", "energy_eV": {"r²SCAN+rVV10": 10.12, "RPBE": 8.31, "rev-vdW-DF2": 8.82}, "doubts": ["Some of these results are doubtful; see the notes after them."], "notes_on_the_results": {"doubts": ["It's magnetic in r²SCAN+rVV10 (1.0 μB over all atoms) but hardly or not at all in RPBE, so that may be r²SCAN's known excess of magnetism."]}}, "notes_on_the_results": {"doubts": ["It's magnetic in r²SCAN+rVV10 (1.7 μB over all atoms) but hardly or not at all in RPBE, so that may be r²SCAN's known excess of magnetism.", "In r²SCAN+rVV10 the program warned of: unconfirmed state.", "In RPBE the program warned of: unconfirmed state.", "In rev-vdW-DF2 the program warned of: unconfirmed state."]}}, {"leaves_as": "NO(g)", "its_unpaired_electrons_in_r²SCAN+rVV10": 1, "energy_eV": {"r²SCAN+rVV10": 10.95, "RPBE": 9.14, "rev-vdW-DF2": 10.28}, "methods_on_the_sign": "they agree", "bonds_cut": {"Hf–N": 4, "Hf–O": 3}, "its_ligands": "It had none of its 1 ligand, and took 1 from other atoms.", "atoms_tried": 2, "largest_move_of_the_rest_Å": 0.32, "doubts": ["Some of these results are doubtful; see the notes after them."], "with_the_rest_in_its_lowest_known_form": {"about": "Another calculation reached a lower structure of the remaining atoms, by taking NO off the surface with N replaced by O (6 in the cell), in another structure of that surface. Getting there from this one may take several hops, which weren't calculated.", "energy_eV": {"r²SCAN+rVV10": 10.26, "RPBE": 8.97, "rev-vdW-DF2": 9.35}, "doubts": ["Some of these results are doubtful; see the notes after them."], "notes_on_the_results": {"doubts": ["It's magnetic in r²SCAN+rVV10 (1.1 μB over all atoms) but hardly or not at all in RPBE, so that may be r²SCAN's known excess of magnetism."]}}, "notes_on_the_results": {"doubts": ["It's magnetic in r²SCAN+rVV10 (1.2 μB over all atoms) but hardly or not at all in RPBE, so that may be r²SCAN's known excess of magnetism."]}}], "from_the_starting_surface": [{"leaves_as": "Hf(g)", "its_unpaired_electrons_in_r²SCAN+rVV10": 2, "energy_eV": {"r²SCAN+rVV10": 8.68, "RPBE": 7.59, "rev-vdW-DF2": 8.72}, "methods_on_the_sign": "they agree", "bonds_cut": {"Hf–N": 5}, "atoms_tried": 1, "largest_move_of_the_rest_Å": 0.16}]}, "the_modified_layer": {"about": "All in r²SCAN+rVV10, as means over each group. For the surface's own atoms, two numbers are the values before and after the modification. Bonds are judged by distance. A back bond joins two of the starting surface's atoms, other than H and terminal groups, and counts as broken once it's 25% longer or another atom has gone into it. ICOHP (more negative for a stronger covalent bond, and not a bond energy) and the bond order ICOBI come from our DFT code's own, still provisional projection, and compare only between bonds of the same elements. Bader's charges are left out where their basins are in doubt. Löwdin's depend on the projection, and show only trends.", "added_atoms": [{"atoms": "4 O, bonded to 3 Hf", "height_over_those_Å": 0.81, "Bader_charge_e": -1.37, "Löwdin_charge_e": -0.67, "O–Hf": {"length_Å": 2.089, "range_Å": [2.03, 2.13], "ICOHP_eV": -4.95, "ICOBI": 0.62}}, {"atoms": "2 O, bonded to 2 Hf", "height_over_those_Å": 1.0, "Bader_charge_e": -1.29, "Löwdin_charge_e": -0.65, "O–Hf": {"length_Å": 1.952, "ICOHP_eV": -7.22, "ICOBI": 0.96}}], "lowest_and_highest_added_atom_over_the_starting_top_Å": [1.19, 1.77], "mean_distance_to_the_nearest_like_added_atom_Å": {"O": 2.9}, "the_surface's_atoms": [{"atoms": "4 Hf, bonded to 1 O of the added atoms", "rise_Å": 0.08, "Bader_charge_e": [2.04, 1.71], "change_of_Löwdin_charge_e": -0.03, "back_bonds_an_atom": {"before": 5.0, "kept": 3.0, "lost_in_the_exchange": 2.0, "new": {"Hf": 0.5}}, "kept_back_bonds": {"to": "N", "length_Å": [2.222, 2.19], "ICOHP_eV": [-4.14, -4.31], "ICOBI": [0.6, 0.596]}}, {"atoms": "1 Hf, bonded to 2 O of the added atoms", "rise_Å": 0.95, "Bader_charge_e": [2.04, 2.48], "change_of_Löwdin_charge_e": 0.47, "back_bonds_an_atom": {"before": 5.0, "kept": 2.0, "broken": 2.0, "lost_in_the_exchange": 1.0}, "kept_back_bonds": {"to": "N", "length_Å": [2.263, 2.116], "ICOHP_eV": [-3.99, -5.53], "ICOBI": [0.564, 0.791]}}, {"atoms": "2 Hf, bonded to 3 O of the added atoms", "rise_Å": 0.91, "Bader_charge_e": [2.04, 2.13], "change_of_Löwdin_charge_e": 0.29, "back_bonds_an_atom": {"before": 5.0, "kept": 1.0, "broken": 1.5, "lost_in_the_exchange": 2.5, "new": {"Hf": 1.0}}, "kept_back_bonds": {"to": "N", "length_Å": [2.263, 2.05], "ICOHP_eV": [-3.99, -5.95], "ICOBI": [0.563, 0.82]}}, {"atoms": "1 Hf, bonded to 4 O of the added atoms", "rise_Å": 0.73, "Bader_charge_e": [2.04, 1.81], "change_of_Löwdin_charge_e": 0.12, "back_bonds_an_atom": {"before": 5.0, "kept": 0.0, "broken": 1.0, "lost_in_the_exchange": 4.0, "new": {"Hf": 2.0}}}], "broken_back_bonds_in_the_cell": 6, "the_cell's_net_and_summed_absolute_moments_μB": {"after": [1.32, 1.3], "note": "1.3 of that last sum lies on the held atoms at the slab's back, and not in the modified layer."}}, "levels_eV": {"work_function_before_and_after": {"r²SCAN+rVV10": [2.45, 3.76], "RPBE": [2.22, 3.56], "rev-vdW-DF2": [2.84, 4.04]}, "its_change": {"r²SCAN+rVV10": 1.31, "RPBE": 1.34, "rev-vdW-DF2": 1.2}}, "other_structures": {"others_that_r²SCAN+rVV10_relaxed_to_within_0.01_to_0.2_eV_a_cell": 0, "some_with_other_sites_or_bonds (which needn't be the next lowest)": [{"r²SCAN+rVV10_energy_above_this_one_eV_a_cell": 0.32, "added_atoms": "4 O bonded to 2 Hf; 2 O bonded to 5 Hf. Broken bonds of the surface's own: 0."}, {"r²SCAN+rVV10_energy_above_this_one_eV_a_cell": 0.95, "added_atoms": "3 O bonded to 2 Hf; 2 O bonded to 4 Hf; 1 O bonded to 5 Hf. Broken bonds of the surface's own: 1."}]}, "structure": {"about": "Relaxed in r²SCAN+rVV10, in Cartesian Å, and without its 32 deepest atoms.", "cell": [[9.03, 0.0, 0.0], [0.0, 9.03, 0.0], [0.0, 0.0, 26.0]], "added": ["O 8.93 4.48 10.61", "O 2.35 6.80 10.61", "O 7.57 1.18 10.10", "O 3.72 1.08 10.10", "O 5.78 3.15 10.03", "O 5.51 8.14 10.03"], "others": ["Hf 1.13 5.64 9.64", "Hf 7.83 3.23 9.59", "Hf 3.45 8.06 9.59", "Hf 5.64 1.13 9.42", "N 8.74 6.96 8.77", "N 2.54 4.33 8.77", "Hf 4.71 4.32 8.77", "Hf 6.58 6.96 8.77", "Hf 8.85 0.17 8.76", "Hf 2.44 2.08 8.76", "N 1.92 9.01 8.62", "N 0.34 2.28 8.62", "Hf 9.02 6.75 6.62", "Hf 2.26 4.53 6.62", "N 2.30 2.23 6.56", "N 8.99 0.03 6.56", "N 0.03 4.56 6.55", "N 2.23 6.73 6.55", "N 6.76 6.79 6.54", "N 4.53 4.49 6.54", "Hf 0.06 2.35 6.54", "Hf 2.20 8.94 6.54", "Hf 6.82 4.58 6.50", "Hf 4.46 6.71 6.50", "Hf 6.72 0.00 6.49", "Hf 4.57 2.25 6.49"]}, "notes_on_the_results": {"doubts": ["It's magnetic in r²SCAN+rVV10 (1.3 μB over all atoms) but hardly or not at all in RPBE, so that may be r²SCAN's known excess of magnetism."]}, "run_times": ["r²SCAN+rVV10 relaxation of the starting surface in our DFT code, with other functionals' single points (64 atoms): 7,246 s on 16 vCPUs (Intel Xeon).", "r²SCAN+rVV10 relaxations of a gas in our DFT code, with other functionals' single points, 8 runs (1 to 4 atoms): 29 to 1,340 s each on 8 vCPUs (AMD EPYC, AMD EPYC 9755, Intel Xeon).", "relaxations with the treatment undone, on the learned potential PET-MAD-S (1.6): 67 s on 32 vCPUs (AMD EPYC 9755).", "r²SCAN+rVV10 relaxations of the surfaces that products leave behind, in our DFT code, with other functionals' single points, 2 runs (62 to 63 atoms): 1,274 to 15,373 s each on 32 vCPUs (AMD EPYC, AMD EPYC 9755).", "basin hopping on the learned potentials PET-MAD-XS and PET-MAD-S (1.6), 3 runs (64 atoms): 589 to 1,166 s each on 16 vCPUs (AMD EPYC, Intel Xeon).", "r²SCAN+rVV10 relaxations of a coverage's candidates in our DFT code, with other functionals' single points, 4 runs (64 atoms): 3,477 to 4,917 s each on 32 vCPUs (AMD EPYC, AMD EPYC 9755, Intel Xeon 6975P-C).", "relaxations with a learned potential, and not DFT, 3 runs (64 atoms): 1 to 2 s each on one shared H100."]}